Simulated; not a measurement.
{"formula": "Sc5GaGe2", "space_group": "I4/mcm", "property": "optical response and colour of a metal", "method": {"name": "r²SCAN", "program": "dft", "known_error": "In our tests on 21 metals, its reflectance near 633 nm missed the measured one by 4 percentage points in the median, but by 19 to 28 in copper, TiN and AuAl₂, and in an earlier test by 38 in VN."}, "notes": ["The spectrum is that of independent particles, without local fields or spin–orbit coupling. The free electrons' damping isn't calculated, but taken as 0.1 eV. The transitions between bands are smeared by 0.1 eV, and their lifetimes, which would smooth peaks and dips, are left out.", "A reflectance is a flat surface's at normal incidence, and the colour is that of its mirror reflection in daylight. They and ε are means over polarisations. The film is free-standing and has that mean ε, and the sunlight is AM1.5G. The sphere is far smaller than the wavelength, and a value for a range is a mean over photon energy. The dip is the lowest clear local minimum from 390 to 750 nm, and its place is only rough.", "The lowest plasmon is taken as the first energy at which ε₁ rises through zero with an ε₂ under 2, or under 5 if that zero is sharp. The strongest peak of energy loss can lie far higher. Over 8 eV ε₁ often grazes zero, so the plasmon can be many eV wide, and another zero could have counted. Its energy hasn't been tested against measurement."], "structure": {"cell": {"a": 7.206, "c": 12.63}, "sites": [["Sc", "4c", 0, 0, 0], ["Sc", "16l", 0.1621, 0.6621, 0.1454], ["Ga", "4a", 0, 0, 0.25], ["Ge", "8h", 0.3602, 0.8602, 0]], "relaxed_in": "r²SCAN", "starting_structure": "a guess, made by putting other elements into a known structure and scaling its cell"}, "values": {"unscreened_plasma_energy_of_free_electrons_eV": 1.76, "least_unscreened_plasma_energy_over_polarisations_eV": 1.66, "polarisation_of_plasmon_and_onset": "none, as they are those of the mean ε", "lowest_plasmon_eV": 15.19, "interband_onset_eV": null, "reflectance_percent": {"450 nm": 44, "550 nm": 41, "633 nm": 48, "650 nm": 50}, "permittivity_at_633_nm": {"ε1": -0.3, "ε2": 13}, "dip_in_reflectance": {"wavelength_nm": 520, "reflectance_percent": 39}, "interband_ε2": {"0.5 eV": 57, "0.75 eV": 34, "1 eV": 35, "1.25 eV": 31, "1.5 eV": 20, "2 eV": 13, "3 eV": 10, "5 eV": 9.3}, "plasmonic_quality_−ε1/ε2_at_633_nm": 0.02, "colour_CIELAB": {"L*": 71, "a*": 6, "b*": 0, "C*": 6}, "sunlight_absorbed_by_an_opaque_piece_percent": 48, "daylight_through_a_10_nm_film_percent": 36, "width_of_hyperbolic_range_eV": 0.0, "absorption_of_a_small_sphere_in_water_um2_per_um3": {"400 to 700 nm": 19, "700 to 1350 nm": 6.1}, "mean_interband_ε2_from_800_to_2500_nm": 33}, "ground_state": {"method": "r²SCAN", "program": "dft", "energy_above_hull_meV_per_atom": 62, "magnetic_order": "none"}, "notes_on_the_results": {"notes": ["The free electrons' plasma energy is 1.76 eV (1.8 across c and 1.7 along c). The mean ε₁ first rises through zero at 0.22 eV, but with an ε₂ of 118 that is too damped to count as a plasmon. The lowest zero that is sharp, or has little loss, is the plasmon at 15.19 eV.", "Up to 8 eV, the mean ε₂ of the transitions between bands has a local peak of 11 at 4.6 eV. It is already over 1 at 0.3 eV, the lowest energy that is looked at, so no onset is given. A clear window, in which it stays under 1 just above the plasmon, is looked for only where the plasmon lies under 5 eV.", "At 633 nm, by axis, ε is −2.2 + 11i across c and 3.5 + 17i along c.", "The absorption of a small sphere of it in water has no strong, clear peak between 0.5 and 5 eV, but rises to 49 μm² per μm³ by 5 eV. The sphere's plasmon needs ε₁ near −3.5 and a small ε₂.", "From 2.28 eV to 3.36 eV, ε₁ is negative for one polarisation and positive for another, and that is the widest of several such stretches. But to count as hyperbolic it has to be larger in size than ε₂ in both, and no such range is 0.05 eV wide. Within that stretch it comes nearest at 2.76 eV, where ε is 3.0 + 12i across c and −2.2 + 12i along c."]}, "run_times": {"this_property": ["r²SCAN single point with independent-particle optics (16 atoms, 200 k-points, 100-point k-mesh for the optics, 241 bands, k·p interpolation between the k-points): 1.8 min on 4 vCPUs (Intel Xeon)."]}}